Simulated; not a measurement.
{"formula": "TaNb15", "space_group": "Cmmm", "property": "vacancy", "of": {"defect": "Nb vacancy", "site": ["Nb", "2c", 0.5, 0, 0.5], "charge": 0}, "method": {"name": "r²SCAN supercell, relaxed in a fixed cell", "program": "dft", "known_error": "In 25 pure metals the vacancy's energy was 0.3 eV from the measured one on average and up to 1.1 eV off; no alloy or metallic compound was checked, and of magnetic compounds only two oxides, whose O vacancies were 0.3 and 0.9 eV too high."}, "notes": ["It is in a supercell of 48 atoms that repeats every 9.3 Å.", "An element's sites are numbered in the order in which the structure lists them.", "The values leave out spin–orbit coupling."], "caution": "Some of these results are doubtful; see the notes after them.", "values": {"formation_energy_with_its_atom_put_in_its_element_eV": 2.74, "the_same_with_no_atom_moved_eV": 3.07, "element_as": "bcc Nb (space group Im-3m)", "change_of_net_moment_muB": 0.0}, "structure": {"cell": {"a": 6.61, "b": 9.327, "c": 9.354}, "sites": [["Ta", "2a", 0, 0, 0], ["Nb", "2b", 0.5, 0, 0], ["Nb", "2c", 0.5, 0, 0.5], ["Nb", "2d", 0, 0, 0.5], ["Nb", "4e", 0.25, 0.25, 0], ["Nb", "4f", 0.25, 0.25, 0.5], ["Nb", "8n", 0, 0.2483, 0.2481], ["Nb", "8o", 0.2514, 0, 0.2512]], "relaxed_in": "r²SCAN", "starting_structure": "a guess, made by putting other elements into another crystal's structure, and relaxing or resizing it with learned potentials"}, "ground_state": {"method": "r²SCAN", "program": "dft", "energy_above_hull_meV_per_atom": 1, "magnetic_order": "none"}, "notes_on_the_results": {"notes": ["Of the sites that DFT relaxed, the cheapest is Nb2.", "Relaxing moves the nearest atoms: 14 Nb by between 0.14 Å inwards and 0.07 Å outwards.", "A learned potential (PET-OMat) gave DFT its first guesses, and found no other low minimum by pushing the atoms around this vacancy. Also relaxed: Nb6, 0.02 eV higher (its largest move is Nb's 0.16 Å); Nb3, 0.03 eV higher (its largest move is Nb's 0.15 Å); Nb1, 0.03 eV higher (its largest move is Nb's 0.16 Å); Nb4, 0.06 eV higher; Nb7, 0.10 eV higher; Nb5, 0.13 eV higher.", "The crystal lies above a mixture that has elemental Nb, so Nb's chemical potential in it may be above the element's, which would raise the energy by as much."]}, "run_times": {"this_property": ["The learned potential PET-OMat, relaxations of a supercell with a vacancy (47 atoms, 7 defect positions): 30 s on 16 vCPUs (Intel Xeon).", "r²SCAN relaxation in a fixed cell, 8 runs (3×3×3 k-mesh): from 22 s to 3.0 min (both of those: 47 atoms, 6 steps) on 16 vCPUs, summing to 8.1 min.", "r²SCAN single point, 29 runs: from 10 s (16 atoms, 486 k-points) to 2.4 min (47 atoms, 3×3×3 k-mesh, spin-polarised) on 16 vCPUs, summing to 27 min.", "r²SCAN single point (16 atoms, 81 k-points): 17 s on 4 vCPUs (Intel Xeon).", "Together these used 9.5 vCPU-hours.", "Its runs, timed or not, include those on the perfect crystal, but not any shared ones behind its element's energy."]}}